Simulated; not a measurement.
{"formula": "SrCa2P2", "space_group": "P-3m1", "property": "point defect", "of": {"defect": "Li on Ca's site"}, "method": {"name": "HSE06 supercell at one k-point, with the atoms held where r²SCAN+rVV10 left them after a search in PBEsol, and corrected for its size", "program": "VASP 6.6.1, with our DFT code for the band gap and the permittivities, and pydefect 0.10.1 for the correction", "known_error": "Only two deep acceptors' levels were checked, which were 0.06 and 0.13 eV deeper than measured; it binds localised holes less deeply than our study in r²SCAN, by up to 2 eV in the widest gaps."}, "notes": ["Charges from +3 to −1 were calculated, in a supercell of 50 atoms whose images lie 11.0 Å apart. There, at one mean-value k-point, away from Γ, VASP relaxed 17 defect structures with PBEsol, and then, with r²SCAN+rVV10, the best at each charge that the defect held. A relaxation stops, often at its first step in the second functional, once it is predicted to gain under 4 meV more in the first or 8 meV in the second, and that gain is counted. One that runs out of steps may have up to 50 meV left. The size correction (after Kumagai and Oba) uses a static permittivity of 12.0 to 14.9 by axis.", "VASP then ran HSE06 on six of the defect's structures and on the perfect cell, with the atoms held. Those are the states that were stable in r²SCAN or might become so, and the hybrid hasn't tested any other charge. The valence-band top is the perfect cell's highest level, moved by r²SCAN's step from its k-point to the true top, and the gap of 2.3 eV is HSE06's by our DFT code.", "This Li has no valence electron left to give once the defect's charge is −1, so at +3 the further holes are on the host's atoms. Only the nearest neighbours are listed, so longer bonds may be left out.", "The remaining notes are on the crystal's structure and ground state.", "The gap in r²SCAN+rVV10 is typically 20 to 30% too narrow, by our tests."], "values": {"host_band_gap_eV": 2.32, "stable_charges": null, "transition_levels": [{"charges": "+3/0", "above_valence_band_eV": null, "below_conduction_band_eV": null}, {"charges": "0/-1", "above_valence_band_eV": null, "below_conduction_band_eV": null}]}, "structure": {"cell": {"a": 4.689, "c": 7.435}, "sites": [["Sr", "1a", 0, 0, 0], ["Ca", "2d", "1/3", "2/3", 0.3532], ["P", "2d", "1/3", "2/3", 0.7555]], "relaxed_in": "r²SCAN+rVV10", "starting_structure": "a calculated one from the Alexandria database"}, "ground_state": {"method": "r²SCAN+rVV10", "program": "our DFT code", "energy_above_hull_meV_per_atom": 0, "magnetic_order": "none"}, "notes_on_the_results": {"notes": ["As the Fermi level rises through the gap, the defect's charge seems to go from +3 to 0, then −1. (+3/0) isn't settled: at a charge of 0, the study in r²SCAN, with self-interaction taken out, traps its hole, and the hybrid binds it less than that study does, and by under 0.6 eV if at all, on a structure from that study. The charge of +3 may not be stable at all, since the state at a charge of 0 may lie lower. (0/−1) isn't settled: at a charge of 0, the study in r²SCAN, with self-interaction taken out, traps its hole, and the hybrid binds it less than that study does, and by under 0.6 eV if at all, on a structure from that study.", "Counting from the valence-band top, the study from r²SCAN+rVV10's energies, in the same gap, has (+3/0) at 0.06 eV; (0/−1) at 0.45 eV. That study's energy at a charge of 0 isn't plain r²SCAN's, whose self-interaction tends to spread a carrier. The trapped hole's energy is taken from its orbital, as calculated in the same structure without that carrier.", "At a charge of −1, it has 3 P at 2.68 to 2.75 Å, where Ca had 4 P at 2.83 to 2.99 Å (of which 1 P is now 3.45 Å away). At a charge of +3, it has 4 P at 2.42 to 2.64 Å, where Ca had 4 P at 2.83 to 2.99 Å, and lies 0.5 Å off the site, and one P atom has moved 2.9 Å off its site, and two P have formed a bond of 2.29 Å.", "With self-interaction taken out, the study in r²SCAN traps a hole 0.45 eV from the valence-band top, at a charge of 0. Methods can differ by half an eV or more on such a carrier, even on one structure.", "These further numbers aren't settled. A state at a charge of 0 isn't counted, since a carrier is bound less than in r²SCAN with its self-interaction taken out. If it is counted, then by HSE06's own states, at +3, +2, +1, 0 and −1, (+3/0) lies 0.23 eV above the valence-band top, and (0/−1) lies 0.30 eV above the valence-band top. The energy of so spread a hole depends on the cell. At its one k-point, the perfect crystal's highest filled level lies 0.07 eV below the valence-band top, and the hole gains up to 0.09 eV by exchange with itself."]}, "run_times": {"this_property": ["Our DFT code, r²SCAN single point, 2 runs (5 atoms): 5 s (75 k-points) and 7 s (320 k-points) on 4 vCPUs (AMD EPYC).", "Our DFT code, r²SCAN single point with band energies, 2 runs (5 atoms, 75 k-points): 5 s (bands at 21 k-points) and 9 s (bands at 68 k-points) on 4 vCPUs (AMD EPYC).", "Our DFT code, HSE06 single point with band energies (5 atoms, 75 k-points, bands at 4 k-points): 29 s on 16 vCPUs (AMD EPYC).", "Our DFT code, r²SCAN single point with band energies (5 atoms, 144 k-points, bands at 4 k-points): 7 s on 4 vCPUs (AMD EPYC).", "Our DFT code, r²SCAN DFPT Γ-point phonons, permittivity and Born charges with their ground state (5 atoms, 144 k-points, further k-points of its own for the field's response): 12 s on 16 vCPUs (AMD EPYC).", "pydefect, finite-size charge corrections, 26 runs: 2 to 3 s each on 4 vCPUs (AMD EPYC), summing to 56 s.", "Its runs, timed or not, include those on the perfect crystal, and the semilocal search for the defect's structures."]}}